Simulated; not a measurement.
{"formula": "Ba2CoSi2O7", "space_group": "P-42_1m", "property": "dielectric response", "method": {"name": "r²SCAN+U (U = 2.3 eV on Co) finite displacements for the vibrations and the Born charges, by forces and Berry phases, and HSE06 perturbation theory for the electronic permittivity, at 0 K, in its magnetic order", "program": "dft", "known_error": "In our tests of this method on magnetic insulators in which HSE06 gave a value, most of them with a U, the electronic permittivity was typically 5% from the measured one (12 crystals, whose mean errors reached 10%), and the static one typically 7% (15, many measured at room temperature, whose mean errors reached 21%)."}, "notes": ["Perturbation theory here doesn't take r²SCAN with spin, so the electronic permittivity is HSE06's, on the same structure.", "The indices and the reflectance, at normal incidence, hold well below the gap and above the vibrations, and the polarisability is by Clausius and Mossotti's relation. A single permittivity is a mean over directions, and the single index and the reflectance follow from the mean electronic permittivity. The principal indices are listed lowest first, and the birefringence is their spread.", "Tensors have x along a and y in the plane of a and b, and a Born tensor is that of the atom at its site's listed position, with a row for each direction of the field. An element's sites are numbered in the structure's order.", "The listed frequencies are harmonic, at Γ and transverse, with each degenerate set given once. Stability away from Γ wasn't calculated.", "The static permittivity is for a cell that keeps its shape, so it leaves out any part from a piezoelectric strain.", "The remaining notes are on the crystal's structure and ground state.", "In our tests on oxides, the gap in r²SCAN with a U missed measured ones by 0.5 eV on average, and was about as often too wide as too narrow.", "r²SCAN+U can choose the wrong magnetic order, or give one to a crystal that really has none."], "structure": {"cell": {"a": 8.239, "c": 5.415}, "sites": [["Ba", "4e", 0.1653, 0.6653, 0.4907], ["Co", "2a", 0, 0, 0], ["Si", "4e", 0.3636, 0.8636, 0.0419], ["O", "2c", 0, 0.5, 0.8632], ["O", "4e", 0.3602, 0.8602, 0.7459], ["O", "8f", 0.078, 0.1962, 0.8222]], "relaxed_in": "r²SCAN+U (U = 2.3 eV on Co)", "starting_structure": "a measured one from the Crystallography Open Database"}, "values": {"static_permittivity": 8.23, "electronic_permittivity": 2.88, "ionic_permittivity": 5.35, "refractive_index": 1.7, "principal_refractive_indices": [1.692, 1.701, 1.701], "birefringence": 0.009, "reflectance_below_the_gap": 0.067, "electronic_polarisability_Å3_per_formula_unit": 16.9, "static_permittivity_tensor": [[8.65, 0, 0], [0, 8.65, 0], [0, 0, 7.4]], "electronic_permittivity_tensor": [[2.89, 0, 0], [0, 2.89, 0], [0, 0, 2.86]], "born_charges_e": [{"site": "Ba", "mean": 2.65, "tensor": [[2.56, 0.29, -0.07], [0.29, 2.56, -0.07], [-0.08, -0.08, 2.84]]}, {"site": "Co", "mean": 2.14, "tensor": [[2.53, 0.03, 0], [-0.03, 2.53, 0], [0, 0, 1.38]]}, {"site": "Si", "mean": 3.03, "tensor": [[3.03, -0.01, -0.06], [-0.01, 3.03, -0.06], [0, 0, 3.04]]}, {"site": "O1", "mean": -2.04, "tensor": [[-2.23, 0.84, 0], [0.84, -2.23, 0], [0, 0, -1.66]]}, {"site": "O2", "mean": -1.9, "tensor": [[-1.65, -0.14, -0.06], [-0.14, -1.65, -0.06], [-0.02, -0.02, -2.39]]}, {"site": "O3", "mean": -1.92, "tensor": [[-1.73, -0.3, 0.09], [-0.34, -2.35, -0.08], [0.08, 0.01, -1.68]]}], "infrared_active_frequencies_cm-1": [79, 104, 117, 134, 139, 158, 180, 189, 195, 208, 255, 259, 312, 321, 344, 415, 453, 461, 517, 545, 568, 645, 812, 878, 885, 958, 974, 986], "permittivity_that_each_adds": [0.11, 0.19, 0.82, 0.15, 0.5, 0.08, 0.95, 0.15, 0.06, 0.67, 0.29, 0.0, 0.14, 0.05, 0.0, 0.31, 0.03, 0.26, 0.0, 0.0, 0.09, 0.01, 0.11, 0.2, 0.0, 0.03, 0.14, 0.02], "other_optical_frequencies_cm-1": [59, 92, 102, 115, 131, 144, 146, 191, 228, 241, 262, 291, 400, 428, 437, 450, 455, 572, 629, 876, 888, 954, 983], "highest_polar_longitudinal_frequency_cm-1": 1050}, "ground_state": {"method": "r²SCAN+U", "program": "dft", "energy_above_hull_meV_per_atom": 0, "magnetic_order": "antiferromagnetic"}, "notes_on_the_results": {"notes": ["Of the 5.35 that the ions add to the mean permittivity, 0.95 comes from the vibration at 180 cm⁻¹ (kinetic energy 69% O and 13% Ba), 0.82 from that at 117 cm⁻¹ (32% Ba, 31% O and 29% Co) and 0.67 from that at 208 cm⁻¹ (38% O, 26% Co, 22% Si and 14% Ba). The lowest vibration that adds 0.1 or more is at 79 cm⁻¹ (74% Ba and 17% O), and adds 0.11. The polar vibrations' mean frequency, weighted by what each adds and taken over inverse squares, is 166 cm⁻¹.", "The lowest optical vibration's kinetic energy is 93% Ba, and the highest one's 76% O and 24% Si.", "For comparison, the crystal was relaxed again and calculated wholly in PBEsol, with a U of 3.32 eV on Co. Its volume there is 1.6% smaller. That gives a mean electronic permittivity of 3.26 and a static one of 9.06, with the lowest vibration at 58 cm⁻¹. That relaxation, and any run in PBEsol with phonons or Berry phases, count in this record's times, but not in its values."]}, "run_times": {"this_property": ["r²SCAN+U finite-difference Γ-point phonons with their ground state (24 atoms, 24 k-points, spin-polarised): 25 min on 16 vCPUs (AMD EPYC).", "r²SCAN+U single point with Berry-phase polarisation (24 atoms, 45 k-points, spin-polarised): 2.2 min on 4 vCPUs (AMD EPYC).", "r²SCAN+U single point with Berry-phase polarisation, 23 runs (24 atoms, 45 k-points, spin-polarised): 64 s to 2.2 min each on 16 vCPUs, summing to 41 min.", "HSE06 single point (24 atoms, 8 k-points, spin-polarised): 2.0 min on 16 vCPUs (AMD EPYC).", "HSE06 DFPT permittivity and Born charges with their ground state (24 atoms, 8 k-points, spin-polarised): 8.3 min on 32 vCPUs (AMD EPYC).", "PBEsol+U single point, 4 runs (24 atoms, spin-polarised): from 14 s (16 k-points, light settings) to 23 s (24 k-points) on 4 vCPUs (AMD EPYC), summing to 73 s.", "PBEsol+U single point (24 atoms, 175 k-points, spin-polarised): 23 s on 16 vCPUs (AMD EPYC).", "PBEsol+U search for the lowest filling of the orbitals, 2 runs (24 atoms, 8 k-points, spin-polarised, light settings): 13 to 33 s each on 4 vCPUs (AMD EPYC).", "PBEsol+U relaxation (24 atoms, 24 k-points, spin-polarised, 6 steps): 17 s on 16 vCPUs (AMD EPYC).", "PBEsol+U single point with band energies, 2 runs (24 atoms, 175 k-points, spin-polarised): 36 s (bands at 31 k-points) and 42 s (bands at 44 k-points) on 16 vCPUs (AMD EPYC).", "PBEsol+U DFPT Γ-point phonons, permittivity and Born charges with their ground state (24 atoms, 24 k-points, 96-point k-mesh for the field's response in a reduced basis, spin-polarised): 17 min on 16 vCPUs (AMD EPYC).", "Together these used 28 vCPU-hours."]}}